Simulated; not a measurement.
{"formula": "Ba2Rh2Ga3", "space_group": "P2_1/c", "property": "Bader charges", "method": {"name": "r²SCAN, with Bader's analysis of the density", "program": "our DFT code", "known_error": "In our tests on over 100 crystals, our DFT code's and VASP's mean charges of an element differed by 0.01 e in the median, and by about 0.3 e at most, in perchlorates, where our DFT code's match a calculation with all the electrons."}, "notes": ["Sites are numbered by element in the order of the structure's list, and are given only where an element's atoms differ by 0.05 e or more.", "A Bader charge is not an oxidation state: in a salt it's usually smaller, and in an alloy it also counts how the atoms share the space.", "Our own script averages the atoms' charges, and gives any maximum of the density on a bond between two like atoms of a non-metal or metalloid to those atoms.", "Electrons between the atoms, as in an electride, count as an atom's unless the density has a maximum there."], "values": {"mean_charges_e": {"Ba": 1.22, "Rh": -1.09, "Ga": -0.09}, "charges_of_unlike_sites_e": {"Ga1": -0.21, "Ga2": -0.03}, "mean_basin_volumes_Å3": {"Ba": 29.1, "Rh": 25.5, "Ga": 23.6}}, "structure": {"cell": {"a": 6.663, "b": 6.554, "c": 8.694, "beta": 108.33}, "sites": [["Ba", "4e", 0.211, 0.0956, 0.3916], ["Rh", "4e", 0.3497, 0.6156, 0.5658], ["Ga", "2a", 0, 0, 0], ["Ga", "4e", 0.392, 0.6431, 0.2913]], "relaxed_in": "r²SCAN", "starting_structure": "a calculated one from the Alexandria database"}, "ground_state": {"method": "r²SCAN", "program": "our DFT code", "energy_above_hull_meV_per_atom": 50, "magnetic_order": "none"}, "run_times": {"this_property": ["Our DFT code, r²SCAN single point with Bader charges (14 atoms, 240 k-points): 24 s on 16 vCPUs (AMD EPYC)."]}}